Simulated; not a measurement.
{"formula": "NbO2", "space_group": "P2_1/c", "property": "orbital make-up of the electronic states", "method": {"name": "r²SCAN, with Löwdin's projections of the states", "program": "our DFT code", "known_error": "In our tests on 61 crystals, our DFT code and VASP agreed within 0.05 eV on a centre and 1 point on a share nine times in ten, but another choice of orbitals often changes a share by 10 to 60% of itself, and typically moves a centre by 0.1 eV, or by 0.3 for an early metal's d and 0.7 for a metal's p."}, "notes": ["Our DFT code projects the states on free atoms' orbitals, made orthogonal by Löwdin's method, and our own script averages over energy, so counts and shares are approximate.", "A shell's centre is the mean energy of the middle 80% of its filled states, over all its element's atoms, and its marks are the means around their 10% and 90% points. Its count includes its share of the bonds, so a formally empty shell has one too.", "What a shell has below the lowest energy that is counted, as in the 2s bands of N, O and F, is left out, so its count can be short.", "Energies are from the Fermi level, and states are counted down to −12 eV. A shell may have gaps between its marks, so its centre is a mean and needn't be a level. Weight in a distant band can pull a mark far out, and the centre too.", "Densities of states are of both spins, and are converged to about 5%, except beside narrow peaks and in dips. Those at the Fermi level are averaged over about 0.1 eV, so beside a steep edge they take in its tail.", "The rest of the states lies in shells that aren't named, such as most elements' outer s, or in no orbital, as between the atoms. Most metals' empty p shells aren't projected on, so their neighbours' counts and shares take in part of that weight.", "The remaining notes are on the crystal's structure and ground state.", "Without a U, r²SCAN can turn an insulating oxide or halide with moments into a metal.", "r²SCAN can give a metal moments that are too large, or that the real one lacks, and can choose the wrong order."], "values": {"filled_shells": {"Nb 4d": {"electrons_per_atom": 2.8, "centre_eV": -5.38, "lower_mark_eV": -8.6, "upper_mark_eV": -0.3}, "O 2p": {"electrons_per_atom": 4.9, "centre_eV": -6.19, "lower_mark_eV": -8.4, "upper_mark_eV": -4.3}}, "states_at_the_fermi_level_per_eV_per_atom": 0.073, "mean_states_per_eV_per_atom_in_ranges_from_the_fermi_level": {"−1.5 to 0 eV": 0.22, "−0.3 to 0 eV": 0.32, "0 to 0.3 eV": 0.11, "0 to 1.5 eV": 0.45}, "shares_at_the_fermi_level_percent": {"Nb 4d": 83, "O 2p": 14, "the rest": 3}, "states_at_the_fermi_level_per_eV_per_atom_of_its_element": {"Nb 4d": 0.18, "O 2p": 0.015}}, "structure": {"cell": {"a": 5.025, "b": 4.988, "c": 5.328, "beta": 102.84}, "sites": [["Nb", "4e", 0.2156, 0.0543, 0.2933], ["O", "4e", 0.0677, 0.7477, 0.0201], ["O", "4e", 0.4397, 0.1816, 0.6401]], "relaxed_in": "r²SCAN", "starting_structure": "a calculated one from the Alexandria database"}, "ground_state": {"method": "r²SCAN", "program": "our DFT code", "energy_above_hull_meV_per_atom": 53, "magnetic_order": "antiferromagnetic"}, "notes_on_the_results": {"notes": ["Within 1.5 eV of the Fermi level the density of states, per eV and atom and averaged over about 0.1 eV, is highest (0.76) at +1.00 eV. It stays above half of that from +0.38 to +1.28 eV. Unaveraged, it is under 0.002, as in a gap or a very light band, from about −3.52 to −0.87 eV.", "The remaining notes are on the crystal's structure and ground state.", "The crystal lies 53 meV per atom above another structure of this formula, one from the Materials Project in space group I4_1/a."]}, "run_times": {"this_property": ["Our DFT code, r²SCAN single point with density of states (12 atoms, 7×7×7 k-mesh, 2,366-point k-mesh for the density of states, spin-polarised): 2.0 min on 16 vCPUs (AMD EPYC)."]}}